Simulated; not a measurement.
{"formula": "SrZr6O2F22", "space_group": "P6_3mc", "property": "point defect", "of": {"defect": "Zr on Sr's site"}, "method": {"name": "HSE06 supercell at one k-point, with the atoms held where r²SCAN left them after a search in PBEsol, and corrected for its size", "program": "VASP 6.6.1, with our DFT code for the band gap and the permittivities, and pydefect 0.10.1 for the correction"}, "notes": ["Charges from +2 to −2 were calculated, in a supercell of 186 atoms whose images lie 13.0 Å apart. There, at one mean-value k-point, away from Γ, VASP relaxed 20 defect structures with PBEsol, and then, with r²SCAN, the best at each charge that the defect held. A relaxation stops, often at its first step in the second functional, once it is predicted to gain under 4 meV more in the first or 8 meV in the second, and that gain is counted. One that runs out of steps may have up to 50 meV left. The size correction (after Kumagai and Oba) uses a static permittivity of 11 to 32 by axis.", "Where Zr has a partly filled d or f shell, its levels are less sure, since its structures and spins come from semilocal functionals, and a hybrid too can misplace such a shell.", "Each charge's spin was chosen at a k-point that splits degenerate levels, and in PBEsol unless another came close there, so a higher one may be the true one. Only the nearest neighbours are listed, so longer bonds may be left out.", "The remaining notes are on the crystal's structure and ground state.", "The gap of a halide in r²SCAN is typically 25 to 35% too narrow, by our tests."], "caution": "Some of these results are doubtful; see the notes after them.", "values": {"host_band_gap_eV": 6.78, "stable_charges": [2, 0], "further_charges_may_be_stable": true, "transition_levels": [{"charges": "+2/0", "above_valence_band_eV": 5.98, "below_conduction_band_eV": 0.79}]}, "structure": {"cell": {"a": 7.51, "c": 15.03}, "sites": [["Sr", "2b", "1/3", "2/3", 0.0069], ["Zr", "6c", 0.1731, 0.8269, 0.3751], ["Zr", "6c", 0.1791, 0.8209, 0.652], ["O", "2b", "1/3", "2/3", 0.3535], ["O", "2b", "1/3", "2/3", 0.6772], ["F", "2a", 0, 0, 0.3074], ["F", "6c", 0.1135, 0.8865, 0.118], ["F", "6c", 0.1244, 0.8756, 0.9275], ["F", "6c", 0.1971, 0.8029, 0.5148], ["F", "6c", 0.4918, 0.5082, 0.1143], ["F", "6c", 0.493, 0.507, 0.9114], ["F", "12d", 0.0019, 0.331, 0.7635]], "relaxed_in": "r²SCAN", "starting_structure": "a guess, made by putting other elements into another crystal's structure, and relaxing or resizing it with learned potentials"}, "ground_state": {"method": "r²SCAN", "program": "our DFT code", "energy_above_hull_meV_per_atom": 0, "magnetic_order": "none"}, "notes_on_the_results": {"notes": ["The perfect crystal gains by a distortion that a defect or a carrier set off in another calculation, so it is probably unstable at 0 K, and these numbers are for the undistorted form.", "VASP then ran HSE06 on three of the defect's structures and on the perfect cell, with the atoms held. Those are the states that were stable in r²SCAN or might become so, with any other spin that lay lowest in PBEsol but that neither of the two could hold, and the hybrid hasn't tested any other charge. The valence-band top is the perfect cell's highest level, moved by r²SCAN's step from its k-point to the true top, and the gap of 6.8 eV is HSE06's by our DFT code.", "As the Fermi level rises through the gap, the defect's charge goes from +2 to 0. (+2/0) lies 5.98 eV above the valence-band top and 0.79 eV below the conduction-band bottom. It takes more than one electron at once, but there the charge +1 lies 0.02 eV higher, so near that a negative U isn't shown. No negative state was found to be stable in the gap.", "Counting from the valence-band top, the study from r²SCAN's energies, in the same gap, has (+2/+1) at 4.96 eV; (+1/0) not settled. That study's energy at a charge of +1 isn't plain r²SCAN's, whose self-interaction tends to spread a carrier. The trapped electron's energy is taken from its orbital, as calculated in the same structure without that carrier. Not all of that study's levels are settled.", "At a charge of +2, it has 9 F at 2.04 to 3.10 Å, where Sr had 9 F at 2.53 to 2.97 Å. At a charge of 0, with two unpaired electrons and 96% of the atoms' spin on one Zr, it has 6 F at 2.29 to 2.49 Å, where Sr had 9 F at 2.53 to 2.97 Å (of which 4 F are now 3.25 to 3.47 Å away), and lies 0.8 Å off the site.", "With self-interaction taken out, the study in r²SCAN traps an electron 1.81 eV from the conduction-band bottom, at a charge of +1. Methods can differ by half an eV or more on such a carrier, even on one structure.", "HSE06 often makes so wide a gap too narrow, by a few tenths of an eV or, in the widest, by over 2 eV, so levels may lie further from one edge or both than is given, and one just inside the true gap may be missed."], "on_the_method": {"known_error": "This sort of defect wasn't checked systematically, but donors' levels deeper than 0.1 eV were 0.3 eV from measured ones on average, and anion vacancies' 0.5 eV."}}, "run_times": {"this_property": ["Our DFT code, r²SCAN single point (62 atoms, 18 k-points): 38 s on 4 vCPUs (AMD EPYC).", "Our DFT code, HSE06 single point with band energies (62 atoms, 18 k-points, bands at 1 k-point): 3.6 min on 32 vCPUs (AMD EPYC).", "Our DFT code, r²SCAN single point with band energies (62 atoms, 32 k-points, bands at 4 k-points): 21 s on 16 vCPUs (AMD EPYC).", "Our DFT code, r²SCAN DFPT Γ-point phonons, permittivity and Born charges with their ground state (62 atoms, 18 k-points, further k-points of its own for the field's response): 4.3 min on 16 vCPUs (AMD EPYC).", "pydefect, finite-size charge corrections, 23 runs: 2 to 5 s each on 4 vCPUs, summing to 65 s.", "Its runs, timed or not, include those on the perfect crystal, and the semilocal search for the defect's structures."]}}